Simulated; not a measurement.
{"formula": "BaCrS2", "space_group": "P4/nmm", "property": "magnetic moments under pressure", "method": {"name": "r²SCAN, from cells of slightly less and more volume with the shape and atoms relaxed, at 0 K", "program": "dft", "known_error": "In our tests of r²SCAN on three strongly magnetic metals, the net moment's fall with pressure was within 12% of the measured one in two of them, but three times too small in YFe₂, and in 29 crystals whose d ln m/d ln V was 1 or more, another meta-GGA found no magnetic order in half, and typically differed by a factor of two in the rest."}, "notes": ["The remaining notes are on the crystal's structure and ground state.", "r²SCAN can give a metal moments that are too large, or that the real one lacks, and can choose the wrong order.", "r²SCAN puts the magnetic metals Cr, Fe and Co too low in energy beside many of their compounds, so this crystal's energy above the hull may be too high."], "caution": "The crystal's structure or ground state is in some doubt; see the notes after the results.", "structure": {"origin_choice": 2, "cell": {"a": 4.615, "c": 9.147}, "sites": [["Ba", "2c", 0.25, 0.25, 0.3114], ["Cr", "2c", 0.25, 0.25, 0.9158], ["S", "2a", 0.75, 0.25, 0], ["S", "2c", 0.25, 0.25, 0.6512]], "relaxed_in": "r²SCAN", "starting_structure": "a measured one from the Crystallography Open Database"}, "values": {"log_moment_slope_with_log_volume": 0.12, "hydrostatic_bulk_modulus_GPa": 55.4}, "ground_state": {"method": "r²SCAN", "program": "dft", "energy_above_hull_meV_per_atom": 14, "magnetic_order": "antiferromagnetic", "kind_of_order_is_decided_in_this_method": false}, "notes_on_the_results": {"notes": ["With 2% less and more volume (steps of 0.02 in ln V), and the shape and atoms relaxed, in the same magnetic order, the pressure changes by +1.16 and −1.06 GPa, which is a bulk modulus of 55.4 GPa. Each 1% of volume changes a by 0.29% and c by 0.43%.", "The integral of the spin density's size, which is 1.04 μB per atom, changes by −0.25% when squeezed and by +0.24% when stretched, so d ln m/d ln V is 0.12.", "The remaining notes are on the crystal's structure and ground state.", "The crystal's relaxation began in space group Pmmn with 8 atoms in the primitive cell, and ended within 0.03 Å of the higher symmetry of space group P4/nmm.", "The magnetic order is undecided, since the lowest states are too close to rank with confidence.", "The Cr ions lie on a symmetry axis and, by a rough count from the net moment, may have their d level partly filled, and no run started from a Jahn–Teller distortion that alternates from ion to ion. So r²SCAN could have missed a gap that needs such a distortion, or an order of the orbitals or charges.", "The ground state's bands, in r²SCAN, touch or overlap only slightly, and that functional can close a real gap."]}, "run_times": {"this_property": ["r²SCAN relaxation in a fixed cell, 5 runs (16 atoms, 256 k-points, spin-polarised): from 16 s (1 step) to 25 s (4 steps) on 16 vCPUs (AMD EPYC), summing to 98 s."]}}